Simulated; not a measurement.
{"material": "amorphous SiO₂/largely crystalline HfO₂ with an oxide layer of 50% Dy and 50% V", "family": "dipole layers between amorphous silica and largely crystalline hafnia", "design": {"dopant": "Dy", "codopant": "V", "share": 50}, "added_cations_1e14_per_cm2": {"Dy": 3.63, "V": 3.63}, "method": "Learned potentials made this structure. NEP89 quenched the two films, and PET-MAD relaxed them, and then, with every mass set to 25 u, melted the middle of the stack at 5000 K, held it at 3200 K for 4.5 ps, cooled it to 1400 K in 9 ps and then to 100 K, and relaxed it. r²SCAN in our DFT code at 500 eV (PAW, Γ point, dipole correction) then relaxed it for up to 12 steps, towards 0.12 eV/Å. Atoms tagged 0 stayed where the potentials put them, and those tagged 2 moved as one body. The undoped stacks' and crystalline oxides' values were calculated beforehand in our DFT code, with the same PAW files. A threshold shift is the vacuum step of a blank, which is the same stack with a layer of HfO₂, less this stack's. The learned potential is poor for open 4f shells, so it melted Y in place of Dy, and only the DFT relaxation tells the two apart. There Dy is trivalent, with its 4f electrons held in the core, so their levels are left out of the gap.", "check_against_measurements": "This method missed its check: for six elements, differences between mean shifts were 0.32 V off, where 0.25 was allowed and predicting no change gives 0.44. That supports a large change's direction, and not its size. The other quantities are unchecked. Measured with Dy alone, in other stacks: about −0.25 V from a 1 nm cap, of which an unknown share reached the interface (Van Elshocht et al., Journal of Vacuum Science and Technology B 27, 209, 2009). No measured shift was compared for V.", "limits": "There is no silicon channel, gate metal or fixed charge, and the layer was put at the interface by hand. The potentials have no explicit long-range electrostatics. PET-MAD's energies favour large dipoles more than r²SCAN's do, so it probably exaggerates differences between layers. The slab's free faces can set its gap. The melt's height is fixed by an assumed volume for each oxide, which the added thickness mostly repeats.", "note": "This is one small glass. Its step scatters from glass to glass by 0.6 to 1.2 V, depending on the layer, so only the mean of many is a prediction. A state's shares are as our DFT code divides it among the atoms, and another division would give other shares.", "caution": "Some of these results are doubtful; see the notes after them.", "zero_of_the_shifts": "The blank only adds HfO₂ to HfO₂, which should shift nothing, yet its vacuum step lies 0.26 ± 0.05 V from that of the stack with no layer, for an unknown cause. So the zero of these shifts is unsure by about that much, and those from the blank were mostly more negative than the measured ones.", "threshold_shift_of_all_cells_V": {"mean": -0.297, "standard_error": 0.083, "cells": 126, "mean_from_the_stack_with_no_layer": -0.037}, "r2SCAN": {"vacuum_step_hafnia_less_silica_eV": -1.975, "slab_gap_eV": 2.448, "highest_filled_state_shares": {"O": 0.95, "Si": 0.03, "Hf": 0.0, "Dy": 0.02, "V": 0.0}, "lowest_empty_state_shares": {"O": 0.27, "Si": 0.0, "Hf": 0.03, "Dy": 0.01, "V": 0.7}, "threshold_shift_V": 0.3, "largest_force_left_eV_per_angstrom": 0.084, "dopants": {"Dy": {"effective_coordination_number": 4.95, "oxygen_bond_angstrom": 2.253, "share_of_its_oxygens_on_Si": 0.5, "share_of_its_oxygens_on_Hf": 0.44}, "V": {"effective_coordination_number": 3.85, "oxygen_bond_angstrom": 1.717, "share_of_its_oxygens_on_Si": 0.12, "share_of_its_oxygens_on_Hf": 0.62}}, "Si_O_Si_bridges": 41, "oxygens_on_one_Si": 14, "O_O_bonds": 0}, "structure_from_the_learned_potentials": {"cell_angstrom": [10.5, 10.5, 30.0], "elements": "O O O Si O O O Si Si Si O O O O Si O O O O O O O O O O Si Si O O O Si Si O Si O O Si O O O Si Si Si O Si O O Si O O O O O O O O Si O Si O O Si Si O Si O Si Si O Si O O O Hf O O Hf O O Hf O O O Hf O O Hf Hf Hf O O Hf Hf O O O Hf Hf O O O O O O O Hf O Hf Hf Hf O O O O O O O Hf O O Hf O O Hf O Hf O O O Hf Hf O Hf O O O O O O O O Hf Hf O Dy O V Dy O O O O Dy O O O O O V O O V Dy V O O O O", "tags": "100111011010110110000010100110101110001000001010011100100010110000110111221221111112122221112211212222122111121212221111221121111111212112222121111111111111111111111111", "positions_angstrom": [[7.126, 1.306, 12.003], [8.244, 7.063, 5.305], [1.873, 1.411, 7.124], [4.578, 2.862, 14.76], [5.148, 5.768, 10.837], [2.841, 4.028, 10.276], [1.326, 9.439, 7.393], [6.768, 5.53, 11.001], [10.026, 2.796, 9.704], [7.905, 9.722, 8.6], [7.228, 4.0, 11.379], [9.821, 8.393, 6.583], [4.064, 8.126, 18.68], [3.415, 5.931, 12.815], [4.308, 3.884, 6.514], [1.431, 8.304, 11.9], [5.176, 2.271, 13.356], [9.495, 9.501, 8.93], [7.973, 9.884, 5.39], [5.726, 4.216, 5.79], [7.394, 2.097, 5.657], [3.8, 10.243, 7.618], [8.816, 2.974, 13.131], [7.485, 3.846, 7.707], [7.353, 5.792, 9.493], [7.238, 3.66, 6.094], [0.405, 1.994, 6.874], [0.876, 2.494, 10.504], [7.414, 6.444, 12.104], [1.698, 5.361, 7.86], [6.008, 7.969, 16.029], [2.68, 9.256, 8.241], [5.07, 2.97, 10.732], [2.765, 9.183, 11.397], [8.878, 2.081, 10.549], [7.784, 0.582, 7.72], [1.443, 4.853, 6.33], [3.001, 4.612, 5.819], [0.346, 2.049, 14.695], [8.394, 4.509, 5.315], [8.338, 4.94, 8.565], [3.43, 1.327, 7.514], [1.965, 6.646, 8.799], [0.536, 7.417, 8.856], [6.554, 10.362, 11.458], [4.382, 4.26, 8.117], [9.532, 4.324, 9.5], [0.031, 8.687, 7.986], [7.431, 8.528, 7.562], [2.491, 9.639, 9.848], [4.966, 0.386, 11.399], [5.752, 4.219, 18.074], [0.649, 3.451, 6.237], [0.347, 5.81, 5.526], [7.034, 9.924, 9.941], [4.195, 2.248, 6.426], [9.213, 5.822, 5.841], [9.158, 5.789, 7.468], [4.586, 1.907, 11.872], [9.852, 1.128, 5.993], [6.651, 7.749, 19.146], [1.917, 3.332, 11.411], [8.248, 0.815, 6.166], [3.086, 7.684, 8.181], [8.273, 8.459, 6.147], [10.147, 2.132, 8.269], [3.786, 6.514, 11.349], [4.094, 3.397, 9.491], [3.798, 1.894, 8.986], [7.96, 2.634, 11.741], [2.539, 6.398, 10.282], [4.014, 8.137, 11.452], [9.154, 1.028, 22.419], [5.231, 9.864, 23.12], [8.24, 2.611, 15.919], [3.957, 2.722, 24.317], [5.43, 6.185, 22.807], [7.494, 10.084, 20.186], [9.441, 8.024, 21.895], [5.157, 6.143, 18.565], [4.127, 2.523, 20.149], [9.916, 5.858, 20.881], [6.125, 0.912, 18.289], [2.85, 7.748, 24.064], [1.64, 2.29, 20.997], [1.062, 4.398, 22.624], [5.324, 2.652, 22.777], [7.784, 0.985, 23.955], [0.393, 6.394, 22.607], [6.332, 6.614, 16.879], [0.838, 4.267, 19.122], [5.739, 9.554, 19.162], [2.61, 4.401, 23.927], [3.411, 9.702, 24.512], [9.022, 3.736, 22.039], [7.24, 6.848, 21.81], [10.492, 2.596, 22.884], [2.458, 4.18, 20.681], [6.029, 8.133, 23.609], [6.879, 5.972, 24.305], [3.816, 4.305, 22.282], [6.344, 4.37, 22.4], [1.527, 7.347, 19.126], [8.744, 9.506, 23.918], [1.156, 8.343, 23.154], [2.177, 4.804, 17.501], [10.211, 10.255, 20.258], [4.787, 2.47, 18.147], [9.466, 4.124, 19.975], [8.005, 7.607, 23.479], [8.713, 0.158, 17.815], [9.153, 2.655, 24.437], [8.827, 2.183, 19.638], [1.479, 2.731, 24.489], [1.58, 6.156, 24.368], [1.134, 0.739, 22.949], [1.994, 9.417, 20.492], [8.338, 7.055, 20.118], [3.685, 6.09, 16.934], [8.168, 5.294, 19.122], [10.241, 9.835, 22.356], [3.884, 7.775, 22.406], [3.031, 3.096, 17.443], [3.529, 6.114, 14.795], [6.168, 0.042, 24.695], [3.169, 9.525, 17.16], [9.59, 8.157, 18.943], [5.054, 7.456, 14.836], [0.569, 9.872, 14.113], [3.209, 7.596, 20.487], [2.069, 0.945, 14.075], [4.944, 4.461, 14.914], [7.916, 4.298, 23.802], [2.265, 7.791, 14.693], [6.447, 0.924, 22.39], [4.92, 6.423, 20.641], [3.557, 0.407, 18.535], [6.678, 2.737, 24.285], [9.309, 6.031, 23.815], [3.834, 0.926, 22.441], [4.035, 6.013, 24.326], [2.998, 0.788, 20.521], [2.709, 1.121, 24.088], [2.078, 6.165, 21.361], [7.067, 0.454, 16.259], [2.759, 10.241, 12.624], [0.666, 8.782, 19.133], [7.99, 7.732, 13.598], [1.205, 9.5, 17.686], [10.237, 7.247, 13.684], [8.54, 0.465, 14.49], [5.414, 2.155, 16.011], [6.97, 4.6, 16.031], [1.126, 4.19, 12.481], [7.324, 8.73, 15.515], [3.334, 5.193, 19.2], [3.014, 2.588, 14.728], [1.624, 5.205, 15.564], [9.14, 1.981, 14.578], [6.972, 9.269, 12.511], [2.966, 0.015, 15.552], [8.758, 0.472, 19.444], [10.45, 5.015, 14.082], [1.059, 8.355, 13.609], [2.936, 2.188, 12.087], [4.678, 9.763, 20.83], [8.442, 5.53, 14.857], [5.33, 9.253, 16.889]]}, "structure_after_r2SCAN": {"cell_angstrom": [10.5, 10.5, 30.0], "elements": "O O O Si O O O Si Si Si O O O O Si O O O O O O O O O O Si Si O O O Si Si O Si O O Si O O O Si Si Si O Si O O Si O O O O O O O O Si O Si O O Si Si O Si O Si Si O Si O O O Hf O O Hf O O Hf O O O Hf O O Hf Hf Hf O O Hf Hf O O O Hf Hf O O O O O O O Hf O Hf Hf Hf O O O O O O O Hf O O Hf O O Hf O Hf O O O Hf Hf O Hf O O O O O O O O Hf Hf O Dy O V Dy O O O O Dy O O O O O V O O V Dy V O O O O", "tags": "100111011010110110000010100110101110001000001010011100100010110000110111221221111112122221112211212222122111121212221111221121111111212112222121111111111111111111111111", "positions_angstrom": [[7.037, 1.271, 11.996], [8.244, 7.063, 5.305], [1.873, 1.411, 7.124], [4.441, 2.885, 14.634], [5.186, 5.862, 10.916], [2.615, 3.954, 10.103], [1.326, 9.439, 7.393], [6.79, 5.551, 11.005], [9.915, 2.755, 9.696], [7.905, 9.722, 8.6], [7.122, 3.996, 11.402], [9.821, 8.393, 6.583], [3.507, 7.876, 18.302], [3.246, 5.908, 12.697], [4.308, 3.884, 6.514], [1.469, 8.263, 11.986], [5.037, 2.197, 13.282], [9.495, 9.501, 8.93], [7.973, 9.884, 5.39], [5.726, 4.216, 5.79], [7.394, 2.097, 5.657], [3.8, 10.243, 7.618], [8.735, 2.916, 13.065], [7.485, 3.846, 7.707], [7.338, 5.784, 9.485], [7.238, 3.66, 6.094], [0.405, 1.994, 6.874], [0.673, 2.371, 10.609], [7.593, 6.416, 12.056], [1.698, 5.361, 7.86], [5.612, 7.84, 15.806], [2.68, 9.256, 8.241], [4.92, 3.087, 10.75], [2.734, 9.214, 11.403], [8.667, 2.075, 10.42], [7.784, 0.582, 7.72], [1.443, 4.853, 6.33], [3.001, 4.612, 5.819], [0.157, 1.994, 14.687], [8.394, 4.509, 5.315], [8.338, 4.94, 8.565], [3.43, 1.327, 7.514], [1.965, 6.646, 8.799], [0.536, 7.417, 8.856], [6.44, 10.361, 11.399], [4.382, 4.26, 8.117], [9.51, 4.314, 9.523], [0.031, 8.687, 7.986], [7.431, 8.528, 7.562], [2.438, 9.634, 9.85], [4.877, 0.433, 11.259], [5.243, 3.995, 17.959], [0.649, 3.451, 6.237], [0.347, 5.81, 5.526], [7.009, 9.911, 9.926], [4.195, 2.248, 6.426], [9.213, 5.822, 5.841], [9.158, 5.789, 7.468], [4.451, 1.921, 11.787], [9.852, 1.128, 5.993], [6.042, 7.508, 18.879], [1.764, 3.321, 11.325], [8.248, 0.815, 6.166], [3.086, 7.684, 8.181], [8.273, 8.459, 6.147], [10.147, 2.132, 8.269], [3.779, 6.564, 11.326], [3.986, 3.415, 9.456], [3.798, 1.894, 8.986], [7.841, 2.606, 11.688], [2.572, 6.372, 10.25], [3.991, 8.181, 11.447], [8.469, 0.76, 22.023], [4.546, 9.597, 22.724], [8.029, 2.554, 15.808], [3.272, 2.454, 23.922], [4.745, 5.917, 22.411], [6.974, 9.75, 19.842], [8.787, 7.765, 21.475], [4.638, 5.908, 18.297], [3.638, 2.224, 19.91], [9.229, 5.587, 20.483], [5.713, 0.706, 18.068], [2.165, 7.48, 23.668], [1.046, 2.015, 20.554], [0.377, 4.13, 22.228], [4.639, 2.384, 22.381], [7.099, 0.717, 23.559], [-0.292, 6.126, 22.211], [5.87, 6.483, 16.657], [0.226, 4.038, 18.742], [5.145, 9.347, 18.846], [1.925, 4.133, 23.531], [2.726, 9.435, 24.116], [8.356, 3.483, 21.641], [6.633, 6.554, 21.41], [9.807, 2.328, 22.488], [1.8, 3.916, 20.31], [5.344, 7.866, 23.213], [6.194, 5.705, 23.909], [3.131, 4.037, 21.886], [5.659, 4.103, 22.004], [0.946, 7.082, 18.59], [8.059, 9.238, 23.522], [0.471, 8.075, 22.758], [1.652, 4.594, 17.2], [9.651, 10.054, 19.896], [4.32, 2.229, 17.928], [8.851, 3.904, 19.525], [7.32, 7.339, 23.083], [8.271, -0.032, 17.487], [8.468, 2.387, 24.041], [8.234, 1.958, 19.307], [0.794, 2.463, 24.093], [0.895, 5.889, 23.972], [0.449, 0.471, 22.553], [1.405, 9.094, 20.065], [7.767, 6.882, 19.726], [3.278, 5.75, 16.696], [7.701, 5.113, 18.479], [9.556, 9.567, 21.96], [3.199, 7.507, 22.01], [2.525, 2.891, 17.313], [3.282, 5.914, 14.656], [5.483, -0.226, 24.299], [2.676, 9.209, 16.689], [9.036, 7.972, 18.558], [4.679, 7.358, 14.598], [0.438, 9.891, 13.953], [2.567, 7.25, 20.058], [1.918, 1.083, 13.95], [4.874, 4.45, 14.797], [7.231, 4.031, 23.406], [2.09, 7.881, 14.959], [5.762, 0.656, 21.995], [4.323, 6.173, 20.328], [3.138, 0.098, 18.222], [5.993, 2.47, 23.889], [8.624, 5.763, 23.419], [3.149, 0.658, 22.045], [3.35, 5.745, 23.93], [2.429, 0.501, 20.102], [2.024, 0.854, 23.692], [1.369, 5.911, 20.977], [6.649, 0.32, 16.031], [2.705, 10.308, 12.584], [0.144, 8.556, 18.696], [7.898, 7.804, 13.564], [0.721, 9.364, 17.313], [10.126, 7.29, 13.663], [8.347, 0.363, 14.421], [5.127, 2.068, 15.879], [6.882, 4.594, 16.131], [0.998, 4.225, 12.367], [6.957, 8.614, 15.388], [2.691, 5.093, 18.942], [2.85, 2.759, 14.567], [1.228, 5.129, 15.277], [8.954, 1.882, 14.534], [6.766, 9.249, 12.466], [2.738, 0.148, 15.421], [8.186, 0.243, 19.12], [10.094, 5.015, 13.822], [0.968, 8.361, 13.65], [2.812, 2.215, 12.008], [4.081, 9.508, 20.508], [8.217, 5.576, 14.842], [4.882, 9.108, 16.617]]}, "notes_on_the_results": {"known_limit": "Where our DFT code holds a lanthanide's 4f shell in the core, it uses pslibrary's PAW files with an added f projector. That projector was set by agreement with VASP, so a repeat in VASP isn't wholly independent. "}, "run_times": ["melt and quench of 2 cells with the learned potential PET-MAD, 64 runs (168 atoms): 2,543 to 5,725 s each on 4 vCPUs (AMD EPYC, Intel Xeon).", "r²SCAN relaxation in our DFT code, 128 runs (168 atoms): 115 to 1,198 s each on 16 vCPUs (AMD EPYC, Intel Xeon).", "HSE06 single point in our DFT code, 4 runs (168 atoms): 693 to 1,513 s each on 16 vCPUs (AMD EPYC, Intel Xeon)."]}